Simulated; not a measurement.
{"formula": "Au2F5", "space_group": "P-1", "property": "electric field gradients and quadrupole couplings", "method": {"name": "r²SCAN", "program": "dft", "known_error": "These runs use the DFT code's usual PAW data, as the ground state did."}, "notes": ["The gradients are for atoms at rest. Vzz is the tensor's principal value of largest size. A coupling is the size of eQVzz/h, for the isotope's tabulated quadrupole moment Q (Stone, IAEA, INDC(NDS)-0833, 2021). A site's number counts its element's sites in the structure's order.", "Spin–orbit coupling is left out, which can move the gradients at and beside Au. In our tests it moved some heavy elements' by next to nothing, and Bi's in Bi₂Se₃ by over half.", "The gradients are those of the magnetic state, whose order, uneven filling of the orbitals or slight distortion can give a site a gradient or an asymmetry that the structure's symmetry forbids. Where it makes a site's atoms differ, the largest is given. An NQR line leaves out the hyperfine field of that order, which would split it.", "The remaining notes are on the crystal's structure and ground state.", "r²SCAN can choose the wrong magnetic order, or give one to a crystal that really has none."], "caution": "The crystal's structure or ground state is in some doubt; see the notes after the results.", "values": {"sites": {"Au1": {"Vzz_1e21_V_per_m2": -27.1, "asymmetry": 0.48, "Vzz_axis": "at 85° to its shortest bond (to F)", "isotope": "197Au", "quadrupole_coupling_size_MHz": 359, "highest_NQR_line_MHz": 186}, "Au2": {"Vzz_1e21_V_per_m2": -24.1, "asymmetry": 0.19, "Vzz_axis": "at 90° to its shortest bond (to F)", "isotope": "197Au", "quadrupole_coupling_size_MHz": 318, "highest_NQR_line_MHz": 160}, "Au3": {"Vzz_1e21_V_per_m2": -14.7, "asymmetry": 0.21, "Vzz_axis": "at 86° to its shortest bond (to F)", "isotope": "197Au", "quadrupole_coupling_size_MHz": 195, "highest_NQR_line_MHz": 98.2}, "Au4": {"Vzz_1e21_V_per_m2": -24.3, "asymmetry": 0.4, "Vzz_axis": "at 88° to its shortest bond (to F)", "isotope": "197Au", "quadrupole_coupling_size_MHz": 321, "highest_NQR_line_MHz": 165}, "Au5": {"Vzz_1e21_V_per_m2": -21.4, "asymmetry": 0.47, "Vzz_axis": "at 90° to its shortest bond (to F)", "isotope": "197Au", "quadrupole_coupling_size_MHz": 283, "highest_NQR_line_MHz": 147}, "Au6": {"Vzz_1e21_V_per_m2": -24.3, "asymmetry": 0.02, "Vzz_axis": "at 85° to its shortest bond (to F)", "isotope": "197Au", "quadrupole_coupling_size_MHz": 322, "highest_NQR_line_MHz": 161}, "F1": {"Vzz_1e21_V_per_m2": 23.0, "asymmetry": 0.07}, "F2": {"Vzz_1e21_V_per_m2": 23.1, "asymmetry": 0.34}, "F3": {"Vzz_1e21_V_per_m2": 22.2, "asymmetry": 0.43}, "F4": {"Vzz_1e21_V_per_m2": 21.7, "asymmetry": 0.46}, "F5": {"Vzz_1e21_V_per_m2": 24.9, "asymmetry": 0.12}, "F6": {"Vzz_1e21_V_per_m2": 24.0, "asymmetry": 0.16}, "F7": {"Vzz_1e21_V_per_m2": 21.6, "asymmetry": 0.29}, "F8": {"Vzz_1e21_V_per_m2": 18.4, "asymmetry": 0.7}, "F9": {"Vzz_1e21_V_per_m2": 25.2, "asymmetry": 0.05}, "F10": {"Vzz_1e21_V_per_m2": 22.5, "asymmetry": 0.15}}}, "structure": {"cell": {"a": 5.16, "b": 7.673, "c": 11.523, "alpha": 91.6, "beta": 91.29, "gamma": 68.69}, "sites": [["Au", "1a", 0, 0, 0], ["Au", "1b", 0, 0, 0.5], ["Au", "1c", 0, 0.5, 0], ["Au", "1g", 0, 0.5, 0.5], ["Au", "2i", 0.4301, 0.2298, 0.2304], ["Au", "2i", 0.4468, 0.7437, 0.2521], ["F", "2i", 0.032, 0.8237, 0.8732], ["F", "2i", 0.1095, 0.7434, 0.5568], ["F", "2i", 0.0685, 0.8957, 0.341], ["F", "2i", 0.1865, 0.7847, 0.099], ["F", "2i", 0.2083, 0.412, 0.8447], ["F", "2i", 0.3233, 0.3207, 0.5947], ["F", "2i", 0.311, 0.4577, 0.3243], ["F", "2i", 0.385, 0.3808, 0.0896], ["F", "2i", 0.5264, 0.9168, 0.6337], ["F", "2i", 0.4515, 0.996, 0.8646]], "relaxed_in": "r²SCAN", "starting_structure": "a guess, made by putting other elements into another crystal's structure, and relaxing or resizing it with learned potentials"}, "ground_state": {"method": "r²SCAN", "program": "dft", "energy_above_hull_meV_per_atom": 21, "magnetic_order": "ferrimagnetic", "kind_of_order_is_decided_in_this_method": false}, "notes_on_the_results": {"notes": ["By Löwdin's projections in the DFT code, Au1's d orbitals hold 8.84 electrons, and dxy + dx²−y² − (dxz + dyz)/2 − dz² is −0.89, with z along the axis of Vzz; Au4's d orbitals hold 9.23 electrons, and dxy + dx²−y² − (dxz + dyz)/2 − dz² is −0.54, with z along the axis of Vzz; Au6's d orbitals hold 9.22 electrons, and dxy + dx²−y² − (dxz + dyz)/2 − dz² is −0.59, with z along the axis of Vzz. These counts move charge from anions to cations, so they compare only between sites with like neighbours, and to about 0.03 electron. A positive imbalance makes Vzz more positive, but uneven p orbitals, which aren't counted, often outweigh it.", "The gradient at Au1, Au2, Au3, Au4, Au5 and Au6 is less sure than the known error says. Those of linear gold(I) were 11 to 38% too small, and those of square-planar gold(III) up to 1.9 mm/s off, most of all where the measured one is near zero.", "The remaining notes are on the crystal's structure and ground state.", "The crystal's relaxation moved far from the starting structure.", "Its opposed Au moments are equal, as in an antiferromagnet, and it counts as ferrimagnetic only because no symmetry relates their sites.", "Without a U, the gap in r²SCAN of a compound with moments on an open d shell can be several times too narrow."]}, "run_times": {"this_property": ["r²SCAN single point with electric field gradients (28 atoms, 112 k-points, spin-polarised): 3.2 min on 16 vCPUs (Intel Xeon).", "r²SCAN single point (28 atoms, 112 k-points, spin-polarised): 2.2 min on 16 vCPUs (AMD EPYC).", "Together these used 86 vCPU-minutes."]}}